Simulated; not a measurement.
{"formula": "HgIn2Te4", "space_group": "I-42m", "property": "the elastic constants, and the bulk, shear and Young's moduli, in HSE06", "method": {"name": "small strains in HSE06, starting from the crystal as relaxed in HSE06", "program": "dft", "run_in": "HSE06", "as_run": ["The DFT code strained the relaxed crystal in HSE06. Its stresses are corrected for a coarse k-mesh by runs of r²SCAN."], "in_general": "The crystal is relaxed in HSE06, with D3 dispersion if its ground state is in HSE06+D3 or has layers, chains or molecules, and strained slightly along each independent direction, in its magnetic order. Each cell's atoms are relaxed on a coarse k-mesh, and r²SCAN's change of stress on a fine one corrects for that, except in magnetic, correlated or nearly gapless insulators. The moduli are Hill's means at 0 K. The DFT code relaxes the crystal and each strained cell's atoms, and gives the stresses. Our own scripts combine them and fit the constants.", "caveats": ["Two orderings of Hg and In have been reported. This is the one in I-42m, and the one in I-4 is calculated apart."]}, "notes": ["The DFT code strained the relaxed crystal in HSE06. Its stresses are corrected for a coarse k-mesh by runs of r²SCAN."], "structure": {"cell": {"a": 6.262, "c": 12.838}, "sites": [["Hg", "2a", 0, 0, 0], ["In", "4d", 0, 0.5, 0.25], ["Te", "8i", 0.2748, 0.2748, 0.1155]], "relaxed_in": "HSE06", "starting_structure": "a guess, made by ordering Hg and In as in a defect stannite, in the cell of an entry of the Crystallography Open Database"}, "values": {"bulk_modulus_in_HSE06_in_GPa": 25, "shear_modulus_in_HSE06_in_GPa": 14, "Young's_modulus_in_HSE06_in_GPa": 36}, "notes_on_the_results": {"notes": ["Elastic constants in GPa (atoms relaxed under strains of about 1%, x along a and y in the plane of a and b): C₁₁ = 38.0, C₁₂ = 23.3, C₁₃ = 16.5, C₃₃ = 34.8, C₄₄ = 17.4, C₆₆ = 24.7.", "A polycrystal, by Hill's mean: bulk modulus 24.7 GPa, shear modulus 14.3 GPa, Young's modulus 35.9 GPa, Poisson's ratio 0.26.", "Held at the hybrid's lattice and not its own, and with its atoms relaxed, r²SCAN gives a bulk modulus of 26.9 GPa and a shear modulus of 14.1 GPa."]}, "run_times": {"this_calculation": ["r²SCAN relaxation in a fixed cell for the elastic constants (7 atoms, 200 k-points, 3 steps): 1.7 min on 4 vCPUs (Intel Xeon).", "r²SCAN relaxation in a fixed cell for the elastic constants, 4 runs (7 atoms, 200 k-points): from 34 s (6 steps) to 44 s (5 steps) on 16 vCPUs, summing to 2.5 min.", "HSE06 relaxation in a fixed cell for the elastic constants, 4 runs (7 atoms, 32 k-points, 3 steps): 2.4 to 4.4 min each on 16 vCPUs (Intel Xeon), summing to 14 min.", "r²SCAN single point for the elastic constants, 8 runs (7 atoms): from 5 s (32 k-points) to 18 s (200 k-points) on 4 vCPUs, summing to 91 s.", "Together these used 4.5 vCPU-hours."]}}